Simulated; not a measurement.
{"formula": "Ba2Ce3S8", "space_group": "C2/m", "property": "effective masses", "method": {"name": "r²SCAN+rVV10 without spin–orbit coupling or phonons, as the bare bands' conductivity masses, averaged over each edge's carriers at 300 K", "program": "The DFT code and BoltzTraP2 26.3.1"}, "notes": ["A carrier's mass is the harmonic mean over directions.", "The distance to the next band is the least at one k-point, among the states within 0.1 eV of the edge.", "A density-of-states mass gives the effective density of states at 300 K, and can lie under the conductivity mass where a band isn't parabolic.", "Values are capped at 50 mₑ. A heavier mass is only rough, and the interpolation's noise can make it far too light.", "Coordinates of k are in the reciprocal axes of the conventional cell.", "The remaining notes are on the crystal's structure and ground state.", "r²SCAN leaves the 4f electron of trivalent Ce at the Fermi level, which can make an insulator a metal. A partly filled 4f shell has several states in r²SCAN, and a calculation can end in one that is up to 0.1 eV per atom above the lowest.", "The gap in r²SCAN+rVV10 is typically 20 to 30% too narrow, by our tests."], "caution": "Some of these results are doubtful; see the notes after them.", "structure": {"cell": {"a": 14.662, "b": 8.336, "c": 7.022, "beta": 110.22}, "sites": [["Ba", "4i", 0.2767, 0, 0.841], ["Ce", "2a", 0, 0, 0], ["Ce", "4h", 0, 0.2581, 0.5], ["S", "4i", 0.1025, 0, 0.4099], ["S", "4i", 0.386, 0, 0.5283], ["S", "8j", 0.1092, 0.2199, 0.8964]], "relaxed_in": "r²SCAN+rVV10", "starting_structure": "a calculated one from the Alexandria database"}, "values": {"electron_mass_mₑ": "over 50", "electron_masses_by_direction_mₑ": {"along c": "over 50", "along b": "over 50", "normal to the bc plane": "over 50"}, "electron_density_of_states_mass_mₑ": 33, "effective_density_of_conduction_states_at_300_K_per_cm3": 4.8e+21, "conduction_bottom_at": "Γ", "distance_to_the_next_conduction_band_eV": 0.0, "hole_mass_mₑ": 2.2, "hole_masses_by_direction_mₑ": {"at 10° from a": 1.7, "along b": 1.8, "at 10° from the normal to the ab plane": 5.2}, "hole_density_of_states_mass_mₑ": 3.5, "effective_density_of_valence_states_at_300_K_per_cm3": 1.6e+20, "valence_top_at": "near k = (0.01, 0.52, 0.47)", "distance_to_the_next_valence_band_eV": 0.01}, "ground_state": {"method": "r²SCAN+rVV10", "program": "dft", "energy_above_hull_meV_per_atom": 101, "magnetic_order": "none"}, "notes_on_the_results": {"notes": ["Electrons, whose edge lies at Γ: 90 mₑ along c, 91 along b and 1900 normal to the bc plane, with a harmonic mean of 130. Their density-of-states mass, with all bands and valleys, is 33.3 mₑ. At the edge's own wavevector, the next band lies 0.04 eV higher. Among the states within 0.1 eV of the edge, that vertical distance falls to zero.", "HSE06 puts the conduction bottom at zone-boundary point k = (0, 0, 0.5), so the electrons' masses may differ from these.", "The conduction band may be cerium's 4f, which r²SCAN misplaces.", "The remaining notes are on the crystal's structure and ground state.", "Its Ce comes out tetravalent, with no moment, which is doubtful in a compound without N, O, F or Cl: in our tests Ce was trivalent in all 30 such compounds that had a gap and a measured structure, though most of their formulas ask for that. So the real crystal, if it exists, may have moments on Ce, and then a narrower gap or none, whatever the method's usual error."], "on_the_method": {"known_error": "We have no test on bands as narrow as its electrons', whose masses depend strongly on the functional, and whose real carriers often hop as small polarons."}}, "run_times": {"this_property": ["r²SCAN+rVV10 single point with band energies, 5 runs (13 atoms, 30 k-points): from 7 s (bands at 42 k-points) to 44 s (bands at 320 k-points) on 16 vCPUs, summing to 2.3 min.", "r²SCAN+rVV10 single point with band energies (13 atoms, 30 k-points, bands at 1 k-point): 19 s on 4 vCPUs (Intel Xeon).", "BoltzTraP2, band interpolation and Boltzmann transport (13 atoms, 25 bands, 556 irreducible k-points): 9 s on 4 vCPUs (AMD EPYC).", "Together these used 39 vCPU-minutes."]}}